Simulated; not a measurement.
{"formula": "BaGa2PaBr8", "space_group": "P2/m", "property": "effective masses", "method": {"name": "r²SCAN+rVV10 without spin–orbit coupling or phonons, as the bare bands' conductivity masses, averaged over each edge's carriers at 300 K", "program": "The DFT code and BoltzTraP2 26.3.1"}, "notes": ["A carrier's mass is the harmonic mean over directions.", "The distance to the next band is the least at one k-point, among the states within 0.1 eV of the edge.", "A density-of-states mass is that of one band with both spins which would hold as many carriers.", "The moments are held in their order, which a real crystal may have lost at 300 K. Another order, even of nearly the same energy, can halve or double a heavy mass.", "Values are capped at 50 mₑ. A heavier mass is only rough, and the interpolation's noise can make it far too light.", "In reality an actinide's 5f bands are much changed by spin–orbit coupling and by correlation, which are left out, so the figures for any edge that is made of them are only a rough guide.", "Coordinates of k are in the reciprocal axes of the conventional cell.", "The remaining notes are on the crystal's structure and ground state.", "Few compounds of Pa have been made, so a missing competing phase is likelier than usual.", "A partly filled 5f shell has several states in r²SCAN, and a calculation can end in one that is up to 0.1 eV per atom above the lowest, with another gap and another ranking of the magnetic orders.", "r²SCAN puts the filled 5f levels of protactinium too high and the empty ones too low, so the real gap may be much wider than r²SCAN's, as it was by 1.5 to 2 eV in our tests of three dioxides.", "With spin–orbit coupling a gap in r²SCAN+rVV10 is usually too narrow, so it needn't be nearer the real one than the gap without.", "r²SCAN+rVV10 can choose the wrong magnetic order, or give one to a crystal that really has none."], "caution": "Some of these results are doubtful; see the notes after them.", "structure": {"cell": {"a": 7.175, "b": 9.256, "c": 6.711, "beta": 93.24}, "sites": [["Ba", "1a", 0, 0, 0], ["Ga", "2l", 0.5, 0.2355, 0.5], ["Pa", "1b", 0, 0.5, 0], ["Br", "2m", 0.2505, 0, 0.4032], ["Br", "2n", 0.2138, 0.5, 0.354], ["Br", "4o", 0.2395, 0.2791, 0.8706]], "relaxed_in": "r²SCAN+rVV10", "starting_structure": "a calculated one from the Alexandria database"}, "values": {"electron_mass_mₑ": 8.8, "electron_masses_by_direction_mₑ": {"along b": 4.8, "at 2° from [10−1]": 8.9, "at 2° from [101]": "over 50"}, "electron_density_of_states_mass_mₑ": 7.8, "effective_density_of_conduction_states_at_300_K_per_cm3": 5.5e+20, "conduction_bottom_at": "zone-boundary point k = (0, 0.5, 0.5)", "distance_to_the_next_conduction_band_of_its_spin_eV": 0.0, "distance_to_the_conduction_bottom_of_the_other_spin_eV": 0.47, "hole_mass_mₑ": "over 50", "hole_masses_by_direction_mₑ": {"at 3° from c": "over 50", "at 3° from the normal to the bc plane": "over 50", "along b": "over 50"}, "hole_density_of_states_mass_mₑ": 18, "effective_density_of_valence_states_at_300_K_per_cm3": 1.9e+21, "valence_top_at": "zone-boundary point k = (0.5, 0, 0)", "distance_to_the_next_valence_band_of_its_spin_eV": 1.01, "distance_to_the_valence_top_of_the_other_spin_eV": 0.99}, "ground_state": {"method": "r²SCAN+rVV10", "program": "dft", "energy_above_hull_meV_per_atom": 111, "magnetic_order": "ferromagnetic", "kind_of_order_is_decided_in_this_method": false}, "notes_on_the_results": {"notes": ["Electrons, whose edge lies at the zone-boundary point k = (0, 0.5, 0.5): 4.80 mₑ along b, 8.95 at 2° from [10−1] and 52 at 2° from [101], with a harmonic mean of 8.84. Their density-of-states mass, that of one band with both spins which would hold as many carriers as all their valleys do, is 7.84 mₑ. At the edge's own wavevector, the next band of its spin lies 0.12 eV higher. Among the states within 0.1 eV of the edge, that vertical distance falls to zero. The other spin's edge lies about 0.47 eV higher.", "The valence band comes within 0.02 eV of its top at the zone-boundary point k = (0, 0.5, 0.5) too.", "Holes, whose edge lies at the zone-boundary point k = (0.5, 0, 0): 950 mₑ at 3° from c, 2400 at 3° from the normal to the bc plane and 5000 along b, with a harmonic mean of 1800. Their band comes within 0.02 eV of that edge at the zone-boundary point k = (0, 0.5, 0.5), where the gap counts as direct. Their density-of-states mass, that of one band with both spins which would hold as many carriers as all their valleys do, is 17.7 mₑ. At the edge's own wavevector, the next band of its spin lies 1.02 eV lower. Among the states within 0.1 eV of the edge, that vertical distance falls to about 1.01 eV. The other spin's edge lies about 0.99 eV lower.", "HSE06 puts the valence top at zone-boundary point k = (0.5, 0.5, 0), so the holes' masses may differ from these.", "The gap of these bands, 1.14 eV, is well under HSE06's, 3.19, so their edges may be other states than the real ones, or have other shapes.", "The remaining notes are on the crystal's structure and ground state.", "The ground state's moments on protactinium are the spins alone, without the orbital moments that spin–orbit coupling brings. The real moments on protactinium, and their order, may be quite different, or they may vanish.", "The magnetic order is undecided, since the lowest states are too close to rank with confidence."], "on_the_method": {"known_error": "We have no test on magnets or on bands as narrow as its electrons' and holes', whose masses depend strongly on the functional, and whose real carriers often hop as small polarons."}}, "run_times": {"this_property": ["r²SCAN+rVV10 single point with band energies, 5 runs (12 atoms, 96 k-points, spin-polarised): from 21 s (bands at 1 k-point) to 78 s (bands at 320 k-points) on 16 vCPUs (Intel Xeon), summing to 4.3 min.", "BoltzTraP2, band interpolation and Boltzmann transport (12 atoms, 7 bands, 279 irreducible k-points): 5 s on 4 vCPUs (AMD EPYC).", "Together these used 70 vCPU-minutes."]}}